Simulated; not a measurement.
{"formula": "Ca2ScSbO6", "space_group": "P2_1/c", "property": "point defect", "of": {"defect": "Pr on Ca's site"}, "method": {"name": "r²SCAN supercell at one k-point, searched from several starting structures in PBEsol, corrected for its size, and set against HSE06's band edges, with the 4f electrons of Pr held in the core, as many as Pr³⁺ has", "program": "VASP 6.6.1, with our DFT code for the band edges and the permittivity, and pydefect 0.10.1 for the correction", "known_error": "This sort of defect wasn't checked systematically, but donors' levels deeper than 0.1 eV were 0.4 eV from measured ones on average, and anion vacancies' 0.6 eV; any level at which the 4f shell of Pr gains or loses an electron is missing, and so is any charge that needs one; formation energies were 0.5 eV off for Schottky and Frenkel pairs, nearly all in halides, and a like calculation of neutral oxygen vacancies was 0.8 eV off."}, "notes": ["Charges from +1 to −1 were calculated, in a supercell of 80 atoms whose images lie 11.0 Å apart. There, at one mean-value k-point, away from Γ, VASP relaxed eleven defect structures with PBEsol, and then, with r²SCAN, the best at each charge that the defect held. A relaxation stops, often at its first step in the second functional, once it is predicted to gain under 4 meV more in the first or 8 meV in the second, and that gain is counted. One that runs out of steps may have up to 50 meV left. The size correction (after Kumagai and Oba) uses a static permittivity of 16 to 21 by axis.", "The competing phases have Pr only as trivalent, so a real phase with another valence could raise the defect's least cost.", "The 4f electrons of Pr are held in the core, so any band edge, level or trapping that they would bring is left out.", "The remaining notes are on the crystal's structure and ground state.", "The gap in r²SCAN is typically 20 to 30% too narrow, by our tests."], "caution": "Some of these results are doubtful; see the notes after them.", "values": {"host_band_gap_eV": 5.78, "stable_charges": null, "transition_levels": [{"charges": "+1/0", "above_valence_band_eV": null, "below_conduction_band_eV": null}, {"charges": "0/-1", "above_valence_band_eV": null, "below_conduction_band_eV": null}], "formation_energy_with_fermi_level_at_valence_band_top_eV": {"+1": -3.33, "0": null, "-1": 6.56}, "formation_energy_with_fermi_level_in_mid_gap_eV": -0.43, "growth_for_these_energies": {"favours_the_defect": "most", "chemical_potentials_from_elements_at_0_K_eV": {"Pr": -5.26, "Ca": -4.21}, "in_equilibrium_with": ["elemental Sb", "solid Pr₃Sb₅O₁₂ from the Materials Project", "solid Pr₃SbO₇ from the Materials Project", "solid PrScO₃ from the Materials Project"]}, "unpaired_electrons_outside_4f_shells": {"+1": 0, "0": 1, "-1": 0}}, "structure": {"cell": {"a": 5.49, "b": 5.643, "c": 9.582, "beta": 124.96}, "sites": [["Ca", "4e", 0.2624, 0.05, 0.7497], ["Sc", "2a", 0, 0, 0], ["Sb", "2d", 0.5, 0, 0.5], ["O", "4e", 0.1615, 0.0329, 0.2574], ["O", "4e", 0.2583, 0.6974, 0.049], ["O", "4e", 0.3582, 0.211, 0.0519]], "relaxed_in": "r²SCAN", "starting_structure": "a calculated one from the Materials Project"}, "ground_state": {"method": "r²SCAN", "program": "our DFT code", "energy_above_hull_meV_per_atom": 0, "magnetic_order": "none"}, "notes_on_the_results": {"notes": ["Aligned by the mean electrostatic potential, HSE06's valence-band top lies 0.78 eV below r²SCAN's, and its conduction-band bottom 0.46 eV above r²SCAN's, whose gap is 4.54 eV with the supercell's settings. These values leave out spin–orbit coupling, which hardly changes the ground state's gap. Unless it is said below, a deep level stays put while those edges move, so its depth changes by that edge's shift.", "At a charge of +1, it has 8 O at 2.37 to 2.73 Å, where Ca had 8 O at 2.34 to 2.78 Å. At a charge of −1, it has 8 O at 2.36 to 2.78 Å, where Ca had 8 O at 2.34 to 2.78 Å. At a charge of 0 the defect has the localised electron. 31% of its orbital is on one Sb, with 49% in all on six O nearby. The Sb's 6 bonds to O, of 1.97 to 2.00 Å, lengthen by between 0.09 and 0.13 Å.", "The following capture's numbers are only for information, and aren't settled, since the energy of one of its two charges isn't. At a charge of 0 the defect can capture a hole from the valence-band top, which frees 4.92 eV. The atoms then move, by 1.5 amu^½ Å in mass-weighted distance, and give 1.38 eV to phonons, so the emission peaks at 3.54 eV. Of that relaxation, 0.34 eV is the correction for the cell's size, mostly for the ions' polarisation beyond it. The motion and its forces are only those within the cell. By the forces that set off that motion, the phonons' mean energy is 78 meV, and so the Huang–Rhys factor is 18. That makes the band 0.77 eV wide at half its height in the cold, and 0.81 eV at 300 K. The two states' parabolas cross 2.3 eV up, which is the classical barrier to capture without light. Any error in HSE06's gap passes into these energies.", "At a charge of 0 the electron is loosely trapped. In our tests such ones came out up to 1.1 eV deeper than in HSE06, so that charge's energy and levels aren't settled.", "These numbers aren't settled, and are only for information. The charges that came out stable are +1, 0 and −1. With the Fermi level at the valence-band top, the formation energy came out at 1.59 eV at a charge of 0. A localised carrier's energy is from an orbital of the distorted cell without it, and moves with its band edge from r²SCAN to HSE06. Counted from the valence-band top, the runs put the level (+1/0) at 4.92 eV and the level (0/−1) at 4.97 eV.", "O₂ is taken as no richer than at 1000 K and 1 bar, and all else is at 0 K. With the Fermi level less than 3.33 eV above the valence-band top its energy is below zero, so it would form until it had pushed the Fermi level back.", "Only the nearest neighbours are listed, so longer bonds may be left out. HSE06 often makes so wide a gap too narrow, by a few tenths of an eV or, in the widest, by over 2 eV, so levels may lie further from one edge or both than is given, and one just inside the true gap may be missed. The edges' error also passes into the formation energies of charged states, and of those with a shallow or localised carrier."]}, "run_times": {"this_property": ["Our DFT code, r²SCAN single point (20 atoms, 36 k-points): 13 s on 4 vCPUs (AMD EPYC).", "Our DFT code, HSE06 single point with band energies (20 atoms, 24 k-points, bands at 1 k-point): 56 s on 16 vCPUs (AMD EPYC).", "Our DFT code, r²SCAN single point with band energies (20 atoms, 72 k-points, bands at 4 k-points): 20 s on 4 vCPUs (AMD EPYC).", "Our DFT code, r²SCAN DFPT Γ-point phonons, permittivity and Born charges with their ground state (20 atoms, 36 k-points, further k-points of its own for the field's response): 42 s on 16 vCPUs (AMD EPYC).", "pydefect, finite-size charge corrections, 16 runs: 2 to 4 s each on 4 vCPUs, summing to 41 s.", "Its runs, timed or not, include those on the perfect crystal, and any on an element, but not those behind its hull of competing phases."]}}